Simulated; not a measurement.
{"series": "dissociative adsorption, as the face changes (reaction: Ga(CH₃)₃(g) → Ga(CH₃)₂* + CH₃*; crystal: Si; cover of the other sites: H)", "what_changes": "the face", "about": "These values are gathered from the members' own records, and the series may have further members that aren't given here. A pair of members is compared in the methods that have both. The methods disagree on it if two put it in opposite orders, each by more than any stated margin, and it's otherwise too close to tell if one is within that margin. Signs are counted likewise. A percentage is null where the mean size is within the margin. Agreement between methods doesn't show that they're right.", "quantities": [{"quantity": "the largest rise on the whole way from the reactants to the products, any desorption included, in eV", "methods_and_checks": [{"for": ["(001)-2×1 with rebonded SB steps, at two neighbouring rebonded atoms at a step's foot (bare Si and bare Si)", "(001)-2×1 with unrebonded SB steps, at two neighbouring atoms of a step's edge (bare Si and bare Si)", "(111), at two neighbouring top atoms (bare Si and bare Si)"], "about": "Plane-wave PAW DFT on slabs in the DFT code, with no zero-point terms. A learned potential proposed the structures, r²SCAN+rVV10 converged them, and any other method is a single point on those. This sort of step missed our check against measurements. Against 3 measured activation energies of hydrides' and HCl's sticking on Si(001) and Ge(001), with zero-point terms added and the lowest of our mechanisms for each, r²SCAN+rVV10 was off by 0.33 eV on average (98% of their mean size), and too low in each. On the same structures the error was 0.26 eV (77%) in HSE06-D3(BJ), 0.21 eV (62%) in rev-vdW-DF2, 0.19 eV (57%) in RPBE. An apparent activation energy of sticking is only a rough measure of the saddle's energy from the gas. RPBE has no dispersion term, so can put a state that dispersion binds, as it does a large adsorbed molecule, far too high. The methods' agreement is therefore also counted without it."}, {"for": ["(001)-2×1, at the two atoms of one dimer (bare Si and bare Si)", "(110), at two bonded surface atoms (bare Si and bare Si)"], "about": "Plane-wave PAW DFT on slabs in the DFT code, with no zero-point terms. A learned potential proposed the structures, r²SCAN+rVV10 converged them, and any other method is a single point on those. This sort of step missed our check against measurements. Against 3 measured activation energies of hydrides' and HCl's sticking on Si(001) and Ge(001), with zero-point terms added and the lowest of our mechanisms for each, r²SCAN+rVV10 was off by 0.33 eV on average (98% of their mean size), and too low in each. On the same structures the error was 0.26 eV (77%) in HSE06-D3(BJ), 0.21 eV (62%) in rev-vdW-DF2, 0.19 eV (57%) in RPBE. An apparent activation energy of sticking is only a rough measure of the saddle's energy from the gas. RPBE has no dispersion term, so can put a state that dispersion binds, as it does a large adsorbed molecule, far too high. The methods' agreement is therefore also counted without it. A value “on a cluster” is a hybrid's on the slab, corrected to the named method on a cluster that is cut from it, and so isn't independent of that hybrid's."}], "members": [{"member": "(001)-2×1 with rebonded SB steps, at two neighbouring rebonded atoms at a step's foot (bare Si and bare Si)", "note": "No path was found."}, {"member": "(001)-2×1 with unrebonded SB steps, at two neighbouring atoms of a step's edge (bare Si and bare Si)", "note": "No path was found."}, {"member": "(001)-2×1, at the two atoms of one dimer (bare Si and bare Si)", "note": "No saddle was found.", "r²SCAN+rVV10": 0.0}, {"member": "(110), at two bonded surface atoms (bare Si and bare Si)", "note": "Its own record lists a doubt. Its saddle is very loose, or another motion's.", "r²SCAN+rVV10": 0.03, "CCSD(T) on a cluster": 0.03, "HSE06-D3(BJ)": 0.01, "rev-vdW-DF2": 0.04, "RPBE": 0.18, "ωB97M-V on a cluster": 0.0}, {"member": "(111), at two neighbouring top atoms (bare Si and bare Si)", "note": "A path with no barrier was found. The rise from the adsorbed complex is unknown."}]}, {"quantity": "the reaction energy, in eV", "methods_and_checks": [{"for": ["(001)-2×1 with rebonded SB steps, at two neighbouring rebonded atoms at a step's foot (bare Si and bare Si)", "(001)-2×1 with unrebonded SB steps, at two neighbouring atoms of a step's edge (bare Si and bare Si)", "(111), at two neighbouring top atoms (bare Si and bare Si)"], "about": "Plane-wave PAW DFT on slabs in the DFT code, with no zero-point terms. A learned potential proposed the structures, r²SCAN+rVV10 converged them, and any other method is a single point on those. This sort of step missed our check against measurements. Against 3 measured activation energies of hydrides' and HCl's sticking on Si(001) and Ge(001), with zero-point terms added and the lowest of our mechanisms for each, r²SCAN+rVV10 was off by 0.33 eV on average (98% of their mean size), and too low in each. On the same structures the error was 0.26 eV (77%) in HSE06-D3(BJ), 0.21 eV (62%) in rev-vdW-DF2, 0.19 eV (57%) in RPBE. An apparent activation energy of sticking is only a rough measure of the saddle's energy from the gas. RPBE has no dispersion term, so can put a state that dispersion binds, as it does a large adsorbed molecule, far too high. The methods' agreement is therefore also counted without it."}, {"for": ["(001)-2×1, at the two atoms of one dimer (bare Si and bare Si)", "(110), at two bonded surface atoms (bare Si and bare Si)"], "about": "Plane-wave PAW DFT on slabs in the DFT code, with no zero-point terms. A learned potential proposed the structures, r²SCAN+rVV10 converged them, and any other method is a single point on those. This sort of step missed our check against measurements. Against 3 measured activation energies of hydrides' and HCl's sticking on Si(001) and Ge(001), with zero-point terms added and the lowest of our mechanisms for each, r²SCAN+rVV10 was off by 0.33 eV on average (98% of their mean size), and too low in each. On the same structures the error was 0.26 eV (77%) in HSE06-D3(BJ), 0.21 eV (62%) in rev-vdW-DF2, 0.19 eV (57%) in RPBE. An apparent activation energy of sticking is only a rough measure of the saddle's energy from the gas. RPBE has no dispersion term, so can put a state that dispersion binds, as it does a large adsorbed molecule, far too high. The methods' agreement is therefore also counted without it. A value “on a cluster” is a hybrid's on the slab, corrected to the named method on a cluster that is cut from it, and so isn't independent of that hybrid's."}], "members": [{"member": "(001)-2×1 with rebonded SB steps, at two neighbouring rebonded atoms at a step's foot (bare Si and bare Si)", "note": "Its own record lists a doubt.", "r²SCAN+rVV10": -3.01, "HSE06-D3(BJ)": -3.16, "rev-vdW-DF2": -2.98, "RPBE": -2.28, "ωB97M-V": -3.35}, {"member": "(001)-2×1 with unrebonded SB steps, at two neighbouring atoms of a step's edge (bare Si and bare Si)", "note": "Its own record lists a doubt.", "r²SCAN+rVV10": -2.89, "HSE06-D3(BJ)": -3.06, "rev-vdW-DF2": -2.86, "RPBE": -1.76}, {"member": "(001)-2×1, at the two atoms of one dimer (bare Si and bare Si)", "r²SCAN+rVV10": -2.93, "HSE06-D3(BJ)": -3.06, "rev-vdW-DF2": -2.73, "RPBE": -2.05, "ωB97M-V on a cluster": -3.0}, {"member": "(110), at two bonded surface atoms (bare Si and bare Si)", "note": "Its own record lists a doubt.", "r²SCAN+rVV10": -2.88, "CCSD(T) on a cluster": -2.92, "HSE06-D3(BJ)": -3.0, "rev-vdW-DF2": -2.64, "RPBE": -1.78, "ωB97M-V on a cluster": -2.92}, {"member": "(111), at two neighbouring top atoms (bare Si and bare Si)", "r²SCAN+rVV10": -3.03, "HSE06-D3(BJ)": -3.2, "rev-vdW-DF2": -3.04, "RPBE": -2.23}], "agreement": {"margin": 0.03, "all methods but RPBE and ωB97M-V on a cluster and CCSD(T) on a cluster": {"on_each_member's_sign": {"agree": 5, "disagree": 0}, "on_each_pair's_order": {"agree": 7, "disagree": 1, "too_close_to_tell": 2}}, "all methods": {"on_each_member's_sign": {"agree": 5, "disagree": 0}, "on_each_pair's_order": {"agree": 7, "disagree": 2, "too_close_to_tell": 1}}, "HSE06-D3(BJ) against r²SCAN+rVV10": {"on_each_member's_sign": {"agree": 5, "disagree": 0}, "on_each_pair's_order": {"agree": 7, "disagree": 0, "too_close_to_tell": 3}, "mean_difference": -0.148, "mean_absolute_difference_as_percent_of_the_mean_size": 5.0, "mean_absolute_difference_in_changes_between_members_as_percent_of_their_mean_size": 33.3}, "rev-vdW-DF2 against r²SCAN+rVV10": {"on_each_member's_sign": {"agree": 5, "disagree": 0}, "on_each_pair's_order": {"agree": 7, "disagree": 1, "too_close_to_tell": 2}, "mean_difference": 0.098, "mean_absolute_difference_as_percent_of_the_mean_size": 3.5, "mean_absolute_difference_in_changes_between_members_as_percent_of_their_mean_size": 159.5}, "RPBE against r²SCAN+rVV10": {"on_each_member's_sign": {"agree": 5, "disagree": 0}, "on_each_pair's_order": {"agree": 8, "disagree": 0, "too_close_to_tell": 2}, "mean_difference": 0.928, "mean_absolute_difference_as_percent_of_the_mean_size": 31.5, "mean_absolute_difference_in_changes_between_members_as_percent_of_their_mean_size": 261.9}, "ωB97M-V on a cluster against r²SCAN+rVV10": {"on_each_member's_sign": {"agree": 2, "disagree": 0}, "on_each_pair's_order": {"agree": 1, "disagree": 0}, "mean_difference": -0.055, "mean_absolute_difference_as_percent_of_the_mean_size": 1.9, "mean_absolute_difference_in_changes_between_members_as_percent_of_their_mean_size": 60.0}}}, {"quantity": "the adsorption energy, in eV", "methods_and_checks": [{"for": ["(001)-2×1 with unrebonded SB steps, at two neighbouring atoms of a step's edge (bare Si and bare Si)", "(111), at two neighbouring top atoms (bare Si and bare Si)"], "about": "Plane-wave PAW DFT on slabs in the DFT code, with no zero-point terms. A learned potential proposed the structures, r²SCAN+rVV10 converged them, and any other method is a single point on those. This sort of step missed our check against measurements. Against 3 measured activation energies of hydrides' and HCl's sticking on Si(001) and Ge(001), with zero-point terms added and the lowest of our mechanisms for each, r²SCAN+rVV10 was off by 0.33 eV on average (98% of their mean size), and too low in each. On the same structures the error was 0.26 eV (77%) in HSE06-D3(BJ), 0.21 eV (62%) in rev-vdW-DF2, 0.19 eV (57%) in RPBE. An apparent activation energy of sticking is only a rough measure of the saddle's energy from the gas. RPBE has no dispersion term, so can put a state that dispersion binds, as it does a large adsorbed molecule, far too high. The methods' agreement is therefore also counted without it."}, {"for": ["(110), at two bonded surface atoms (bare Si and bare Si)"], "about": "Plane-wave PAW DFT on slabs in the DFT code, with no zero-point terms. A learned potential proposed the structures, r²SCAN+rVV10 converged them, and any other method is a single point on those. This sort of step missed our check against measurements. Against 3 measured activation energies of hydrides' and HCl's sticking on Si(001) and Ge(001), with zero-point terms added and the lowest of our mechanisms for each, r²SCAN+rVV10 was off by 0.33 eV on average (98% of their mean size), and too low in each. On the same structures the error was 0.26 eV (77%) in HSE06-D3(BJ), 0.21 eV (62%) in rev-vdW-DF2, 0.19 eV (57%) in RPBE. An apparent activation energy of sticking is only a rough measure of the saddle's energy from the gas. RPBE has no dispersion term, so can put a state that dispersion binds, as it does a large adsorbed molecule, far too high. The methods' agreement is therefore also counted without it. A value “on a cluster” is a hybrid's on the slab, corrected to the named method on a cluster that is cut from it, and so isn't independent of that hybrid's."}], "members": [{"member": "(001)-2×1 with unrebonded SB steps, at two neighbouring atoms of a step's edge (bare Si and bare Si)", "note": "Its own record lists a doubt.", "r²SCAN+rVV10": -0.47, "HSE06-D3(BJ)": -0.59, "rev-vdW-DF2": -0.44, "RPBE": 0.5}, {"member": "(110), at two bonded surface atoms (bare Si and bare Si)", "note": "Its own record lists a doubt.", "r²SCAN+rVV10": -0.73, "CCSD(T) on a cluster": -0.7, "HSE06-D3(BJ)": -0.78, "rev-vdW-DF2": -0.66, "RPBE": 0.09, "ωB97M-V on a cluster": -0.71}, {"member": "(111), at two neighbouring top atoms (bare Si and bare Si)", "r²SCAN+rVV10": -0.48, "HSE06-D3(BJ)": -0.58, "rev-vdW-DF2": -0.68, "RPBE": 0.12}], "agreement": {"margin": 0.03, "all methods but RPBE and CCSD(T) on a cluster and ωB97M-V on a cluster": {"on_each_member's_sign": {"agree": 3, "disagree": 0}, "on_each_pair's_order": {"agree": 1, "disagree": 0, "too_close_to_tell": 2}}, "all methods": {"on_each_member's_sign": {"agree": 0, "disagree": 3}, "on_each_pair's_order": {"agree": 1, "disagree": 0, "too_close_to_tell": 2}}, "HSE06-D3(BJ) against r²SCAN+rVV10": {"on_each_member's_sign": {"agree": 3, "disagree": 0}, "on_each_pair's_order": {"agree": 2, "disagree": 0, "too_close_to_tell": 1}, "mean_difference": -0.09, "mean_absolute_difference_as_percent_of_the_mean_size": 16.1, "mean_absolute_difference_in_changes_between_members_as_percent_of_their_mean_size": 26.9}, "rev-vdW-DF2 against r²SCAN+rVV10": {"on_each_member's_sign": {"agree": 3, "disagree": 0}, "on_each_pair's_order": {"agree": 1, "disagree": 0, "too_close_to_tell": 2}, "mean_difference": -0.0333, "mean_absolute_difference_as_percent_of_the_mean_size": 17.9, "mean_absolute_difference_in_changes_between_members_as_percent_of_their_mean_size": 103.8}, "RPBE against r²SCAN+rVV10": {"on_each_member's_sign": {"agree": 0, "disagree": 3}, "on_each_pair's_order": {"agree": 1, "disagree": 0, "too_close_to_tell": 2}, "mean_difference": 0.797, "mean_absolute_difference_as_percent_of_the_mean_size": 142.3, "mean_absolute_difference_in_changes_between_members_as_percent_of_their_mean_size": 142.3}}}]}